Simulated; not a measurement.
{"material": "amorphous Ti₃₇La₃₆Hf₂₇ oxide", "nominal_atomic_percent": {"Hf": 9.57, "La": 12.77, "O": 64.54, "Ti": 13.12}, "how_its_cells_were_made": "The learned potential PET-MAD-S 1.6 cooled 6 melts of about 99 atoms (starting temperature 4100 to 4500 K) at 90 to 99 K/ps, with its pressure corrected to DFT's, to 45% of their starting temperature, and then to 300 K in a few ps. VASP, in r²SCAN+rVV10 without spin, then relaxed each glass's atoms and volume at 0 K. Springs kept the hot anions from pairing. So fast a quench leaves more disorder than a real glass has, and the composition may really crystallise or unmix.", "cell": "Number 4 of 6. One cell's values scatter about the glass's.", "atoms_in_the_cell": {"Hf": 9, "La": 12, "O": 62, "Ti": 13}, "structure": {"method": "A learned potential's quench, last relaxed in r²SCAN+rVV10 by our DFT code.", "cubic_cell_side_angstrom": 10.763, "positions_angstrom": {"Hf": [[1.63, 4.11, 1.79], [5.06, 0.55, 6.84], [6.33, 2.03, 10.18], [0.54, 5.54, 9.74], [3.08, 1.4, 0.88], [10.11, 7.5, 2.14], [7.68, 5.54, 3.76], [7.82, 7.57, 10.11], [0.84, 10.57, 2.23]], "La": [[2.4, 8.2, 6.71], [9.33, 2.21, 3.92], [9.51, 6.87, 6.65], [4.56, 9.51, 9.79], [0.15, 9.07, 9.72], [6.01, 7.61, 6.92], [7.74, 10.44, 1.57], [2.55, 1.82, 4.75], [4.11, 5.9, 4.41], [10.27, 2.0, 10.58], [8.4, 0.34, 7.79], [4.56, 5.12, 0.13]], "O": [[2.76, 4.34, 8.47], [5.13, 0.78, 0.48], [3.08, 0.72, 6.84], [5.01, 2.69, 6.63], [8.14, 6.14, 8.37], [8.38, 6.45, 2.0], [7.44, 6.79, 5.25], [5.93, 3.32, 1.1], [3.24, 5.37, 2.3], [9.79, 0.82, 1.83], [3.55, 7.99, 2.86], [4.05, 6.19, 6.95], [5.92, 6.47, 2.75], [3.02, 3.37, 0.48], [10.65, 4.22, 0.68], [0.97, 3.81, 3.76], [9.63, 0.75, 5.93], [5.89, 9.45, 3.14], [6.22, 4.88, 7.1], [1.32, 0.16, 0.31], [8.23, 3.55, 10.25], [8.46, 10.28, 4.06], [4.37, 8.2, 5.19], [0.66, 6.99, 8.38], [5.54, 3.75, 9.23], [8.28, 4.01, 5.14], [4.08, 7.56, 0.56], [2.91, 4.05, 5.92], [0.52, 0.73, 4.06], [10.55, 9.07, 3.28], [6.52, 8.6, 0.7], [7.07, 5.64, 10.6], [7.0, 1.47, 5.72], [9.19, 8.75, 0.73], [8.04, 0.96, 10.33], [4.51, 9.43, 7.58], [2.11, 9.65, 8.61], [1.13, 2.18, 6.88], [10.72, 0.54, 8.74], [1.89, 6.65, 4.87], [9.75, 6.38, 4.12], [8.44, 3.96, 2.38], [0.18, 3.89, 8.75], [10.59, 8.91, 6.27], [7.81, 3.01, 7.8], [1.14, 8.37, 1.19], [2.23, 9.75, 4.91], [9.71, 6.42, 10.62], [6.91, 1.42, 3.13], [6.02, 7.77, 9.18], [2.12, 5.89, 0.09], [4.72, 0.3, 4.78], [0.18, 4.98, 6.17], [5.97, 4.17, 4.08], [0.85, 6.12, 2.39], [3.01, 1.28, 9.53], [1.38, 2.08, 1.89], [6.73, 9.89, 6.22], [2.9, 10.68, 2.49], [3.98, 2.4, 2.85], [6.0, 0.75, 8.62], [8.69, 8.79, 8.7]], "Ti": [[7.28, 4.57, 8.79], [4.18, 4.35, 7.32], [6.89, 3.31, 6.21], [8.65, 4.86, 0.8], [6.73, 10.65, 4.55], [3.74, 9.55, 4.04], [5.72, 2.81, 2.82], [1.32, 3.88, 7.22], [2.46, 7.11, 1.58], [5.39, 8.01, 2.04], [0.61, 5.51, 4.41], [1.89, 0.72, 8.26], [10.26, 10.12, 4.97]]}}, "density": {"method": "The volume that VASP's r²SCAN+rVV10 gave after the learned potential's quench.", "known_error": "It was 4% from the measured density (root mean square) in 45 oxide glasses and dense films.", "g_per_cm3": 6.51}, "thermal_conductivity": {"method": "Calculated by the harmonic theory of Allen and Feldman, in r²SCAN+rVV10 without spin, by our plane-wave PAW DFT code. That relaxed the cell's atoms again at its volume, to 0.003 eV/Å, and found its force constants by perturbation theory, at 500 eV and Γ. They were interpolated to 4×4×4 wavevectors, with the long-ranged forces of the Born charges. A mode's diffusivity sums its couplings to the others by the heat flux, and we gave that sum's delta function a Gaussian's standard deviation of 1.1 meV, which is four spacings of the lower half of the modes. The modes have Bose–Einstein statistics, and the structure is frozen at every temperature. Anharmonicity, the long free paths of sound waves, any electrons' heat and a film's interfaces are left out.", "known_error": "It usually reads low, and it failed its check on films. For about 55 bulk oxide glasses at room temperature, it gave a median 0.8 of the measured value, and 0.65 to 1.1 for eight in ten. About a quarter of those were measured as diffusivities, which we multiplied by our own heat capacities. For 19 oxide and nitride films the median was 0.8 too, but that range was 0.5 to 1.6, and it predicted the changes between one laboratory's films no better than assuming none. In–Zn and In–Ga–Zn oxides read 0.45 to 0.75, and no oxide of Hf or Zr could be checked. Other temperatures are nearly unchecked, and the cold values can be much lower still, as Si₃N₄'s was at 100 K.", "at_300_k_w_per_m_k": 0.836, "along_x_y_and_z_at_300_k_w_per_m_k": [0.828, 0.797, 0.883], "by_temperature_w_per_m_k": {"100 K": 0.395, "150 K": 0.559, "200 K": 0.682, "250 K": 0.772, "300 K": 0.836, "400 K": 0.916, "500 K": 0.961, "600 K": 0.988}}, "dielectric_response": {"method": "Perturbation theory in r²SCAN+rVV10 by our DFT code, on a shifted 2×2×2 mesh, with the ions' part from the harmonic modes at Γ. One soft mode can dominate that part in a cell.", "known_error": "These weren't themselves checked against measurements. In 356 oxide cells both constants were a median 2% above those of a method in VASP, whose static constant erred by about 25% against measured oxides. That one was 1.6 to 1.8 times too high for five of nine films with much La or Zr, and only 0.4 to 0.6 of the four highest measured constants, those of Nb₂O₅, SrTa₂O₆, LaLuO₃ and a bismuth borate.", "electronic_dielectric_constant": 4.72, "static_dielectric_constant": 26.6, "mean_born_charges_e": {"Hf": 4.98, "La": 4.34, "O": -2.54, "Ti": 4.66}}, "run_times": ["r²SCAN+rVV10 relaxation, perturbation theory with a field and Allen–Feldman sums in our DFT code (96 atoms): 824 s on 16 vCPUs (AMD EPYC)."]}